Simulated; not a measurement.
{"title": "H₂(g) + Cl* → H* + HCl(g), at a surface Si atom on Cl-covered Si(110)", "sort": "exchange with a surface group", "process": "epitaxy on Si from the vapour, or its doping, pretreatment or contamination", "equation": "H₂(g) + Cl* → H* + HCl(g)", "surface": "Cl-covered Si(110): unreconstructed. Each dangling bond bears Cl. That layer is crowded, so taking an atom from it also relieves strain. The site is a surface Si atom. In the equation, * marks a group on the surface.", "molecules": ["hydrogen"], "series": [{"series": "exchange with a surface group, as the face changes (reaction: H₂(g) + Cl* → H* + HCl(g); crystal: Si; cover of the other sites: Cl)", "what_changes": "the face", "here": "(110), at a surface Si atom"}, {"series": "exchange with a surface group, as the reaction changes (crystal: Si; face: (110); cover of the other sites: Cl; at a surface Si atom)", "what_changes": "the reaction", "here": "H₂(g) + Cl* → H* + HCl(g)"}, {"series": "exchange with a surface group, as the crystal changes (reaction: H₂(g) + Cl* → H* + HCl(g); face: (110); cover of the other sites: Cl)", "what_changes": "the crystal", "here": "Si, at a surface Si atom"}], "method": {"slab": "The slab has 5 atomic layers, and was built at the bulk's r²SCAN+rVV10 lattice constants. Its lowest layer is held, as is the underside's ending of H. The top's reconstruction and cover were chosen, and weren't tested against others. For this record DFT relaxed all but the 24 held atoms of the slab's 84 (Si₆₀H₁₂Cl₁₂), in a periodic cell of 11.53 by 10.87 Å at 90° (1.25 nm²) that is 25 Å high.", "dft": "Plane-wave PAW DFT in our DFT code, with a cutoff of 510 eV (around which the plane waves fade out), a 2×2 mesh of k-points shifted from Γ by 0.5 and 0.5 of a step, Gaussian smearing of 0.02 eV and a dipole correction. Each gas is one molecule in a box, at the same cutoff. Structures were converged on r²SCAN+rVV10's own forces, to 0.03 eV/Å unless a doubt says otherwise, by our optimiser, in which a learned potential only chooses the next point. Each energy is then a single point with a search for lower electronic states, magnetic ones included. The values in HSE06-D3(BJ), rev-vdW-DF2, RPBE and ωB97M-V are such single points on r²SCAN+rVV10's structures, and not those methods' own minima or saddles. RPBE has no dispersion term, so can put a state that dispersion binds, as it does a large adsorbed molecule, far too high.", "search": "Paths were searched with the potential PET-MAD (PET-MAD-S 1.6, learned from r²SCAN without spin), with D3(BJ) added. From 1 choice of reacting atoms it relaxed 96 poses with the bonds half made, tried to climb from 2 of them to saddles, and drove the bonds from 10 other starts, and found 12 paths, repeats included. 3 of the lowest paths were then tried in DFT. The record gives one that runs downhill from the gas if there is one, and otherwise the lowest, preferring those without side reactions. Each saddle has a negative curvature in DFT, and was followed down on both sides. A lower path, or another reaction altogether, may exist. Any barrier between the gas and the path's start wasn't searched for in DFT.", "clusters": "A value “on a cluster” is the slab's in ωB97M-V, plus the named method's less ωB97M-V's on H11ClSi4, which is cut from each structure around the reacting atoms, with H on its 9 cut bonds. A gas is its own cluster. Those runs are our DFT code's, all-electron and scalar-relativistic, with the functionals in x2c-TZVPPall with added diffuse functions, and with no counterpoise correction. CCSD(T) is on restricted Hartree–Fock orbitals, with a frozen core and frozen natural orbitals, in x2c-TZVPPall, and MP2 adds the step to x2c-QZVPPall with diffuse functions, without extrapolating. Whatever the cluster leaves out, such as most of a molecule's binding by dispersion, stays the hybrid's. As a test of the cut, the change from r²SCAN+rVV10 to ωB97M-V in the barrier differs by 0.03 eV between cluster and slab, or 2% of that value.", "zero_point_terms": "They are harmonic, from the vibrations of 7 atoms at and around the reacting bonds, with all the others held. Each is for r²SCAN+rVV10's own states, and needn't suit a method whose value is between others.", "warnings": "The optimiser's points go through the program's interface for dynamics, which can warn of a trajectory's energy whenever the search jumps to an unrelated structure. A real change of electronic state at a given structure shows against its single point, and is then listed as a doubt."}, "known_errors": ["This sort of step hasn't been checked against measurements. Where 17 of our saddles' energies from the gas were set against experiments, mostly for small molecules on silicon and metals, r²SCAN+rVV10 was off by 0.38 eV on average (70% of their mean size), and too low in 16. On the same structures the error was 0.30 eV (55%) in rev-vdW-DF2, 0.28 eV (51%) in RPBE.", "In 94 random steps of this kind, a second search with two to four times the tries found a path more than 0.1 eV lower, or one with no barrier, in 6, where barriers averaged 1.0 eV. Six slower ones hadn't ended, and neither search can find a mechanism that wasn't among its routes.", "On our structures, mostly of non-metals, VASP's single points repeated 133 of r²SCAN+rVV10's barriers to 0.008 eV on average (1% of their mean size), and 159 reaction energies to 0.012 eV (1%). A finer k-mesh moved such values by under 0.01 eV on average (under 1%), and by 0.17 eV at most.", "Energies are electronic ones, extrapolated to no smearing, with no zero-point, thermal or entropy terms and no spin–orbit coupling. They hold for this slab and coverage, and the slab's size wasn't varied for this case."], "doubts": ["Some of these results are doubtful; see the notes after them."], "reacting_bonds": {"site_and_mechanism": "the two bonds swap partners", "bonds_to_form": ["H85–Si5", "H86–Cl83"], "bonds_to_break": ["H85–H86", "Si5–Cl83"]}, "outcome": "One saddle was found on the path.", "values": [{"quantity": "barrier", "definition": "The energy of the saddle less that of the adsorbed complex. The path itself starts 0.85 eV above the latter, and no barrier between those two was calculated.", "eV": {"r²SCAN+rVV10": 1.86, "CCSD(T) on a cluster": 2.15, "HSE06-D3(BJ)": 1.96, "rev-vdW-DF2": 1.8, "RPBE": 1.99, "ωB97M-V": 2.1}, "agreement": "The slab's 4 methods with dispersion span 0.30 eV, or 16% of r²SCAN+rVV10's value.", "zero_point_term_to_add_eV": {"r²SCAN+rVV10": 0.06}}, {"quantity": "saddle's energy from the gas", "definition": "The energy of the saddle less that of the reactants apart. It's negative where the saddle lies below the gas's level.", "eV": {"r²SCAN+rVV10": 1.83, "CCSD(T) on a cluster": 2.1, "HSE06-D3(BJ)": 1.91, "rev-vdW-DF2": 1.75, "RPBE": 2.01, "ωB97M-V": 2.05}, "agreement": "The slab's 4 methods with dispersion agree on the sign, and span 0.30 eV, or 16% of r²SCAN+rVV10's value. RPBE, without dispersion, has the same sign as r²SCAN+rVV10.", "zero_point_term_to_add_eV": {"r²SCAN+rVV10": 0.09}}, {"quantity": "reverse barrier", "definition": "The energy of the saddle less that of the path's end.", "eV": {"r²SCAN+rVV10": 1.71, "CCSD(T) on a cluster": 2.04, "HSE06-D3(BJ)": 1.83, "rev-vdW-DF2": 1.66, "RPBE": 2.1, "ωB97M-V": 1.97}, "agreement": "The slab's 4 methods with dispersion span 0.31 eV, or 18% of r²SCAN+rVV10's value.", "zero_point_term_to_add_eV": {"r²SCAN+rVV10": -0.02}}, {"quantity": "adsorption energy", "definition": "The energy of the adsorbed complex less that of the reactants apart. It's negative where the gas binds, before it reacts. Only places near the reacting sites were searched.", "eV": {"r²SCAN+rVV10": -0.03, "CCSD(T) on a cluster": -0.05, "HSE06-D3(BJ)": -0.05, "rev-vdW-DF2": -0.04, "RPBE": 0.01, "ωB97M-V": -0.05}, "agreement": "The slab's 4 methods with dispersion agree on the sign, and span 0.02 eV.", "zero_point_term_to_add_eV": {"r²SCAN+rVV10": 0.03}}, {"quantity": "reaction energy", "definition": "The energy of the products apart less that of the reactants apart. It's negative where the step releases energy. The surface after was relaxed from this path's end, and may not be in its lowest form.", "eV": {"r²SCAN+rVV10": 0.34, "CCSD(T) on a cluster": 0.28, "HSE06-D3(BJ)": 0.32, "rev-vdW-DF2": 0.3, "RPBE": -0.16, "ωB97M-V": 0.3}, "agreement": "The slab's 4 methods with dispersion agree on the sign, and span 0.04 eV, or 12% of r²SCAN+rVV10's value. RPBE, without dispersion, has the opposite sign to r²SCAN+rVV10.", "zero_point_term_to_add_eV": {"r²SCAN+rVV10": 0.08}}, {"quantity": "reaction energy before anything leaves", "definition": "The energy of the path's end less that of the reactants apart.", "eV": {"r²SCAN+rVV10": 0.12, "CCSD(T) on a cluster": 0.06, "HSE06-D3(BJ)": 0.07, "rev-vdW-DF2": 0.09, "RPBE": -0.09, "ωB97M-V": 0.08}, "agreement": "The slab's 4 methods with dispersion agree on the sign, and span 0.05 eV, or 42% of r²SCAN+rVV10's value. RPBE, without dispersion, has the opposite sign to r²SCAN+rVV10.", "zero_point_term_to_add_eV": {"r²SCAN+rVV10": 0.11}}, {"quantity": "desorption energy of what leaves", "definition": "The energy of the products apart less that of the path's end. It includes the surface's relaxation afterwards, and no barrier to it was searched for.", "eV": {"r²SCAN+rVV10": 0.22, "CCSD(T) on a cluster": 0.22, "HSE06-D3(BJ)": 0.24, "rev-vdW-DF2": 0.21, "RPBE": -0.07, "ωB97M-V": 0.22}, "agreement": "The slab's 4 methods with dispersion agree on the sign, and span 0.03 eV, or 14% of r²SCAN+rVV10's value. RPBE, without dispersion, has the opposite sign to r²SCAN+rVV10.", "zero_point_term_to_add_eV": {"r²SCAN+rVV10": -0.03}}], "rate_constants": {"about": "log₁₀ of rates in s⁻¹ over one saddle at one site, by harmonic transition-state theory. Each takes its method's energies, and r²SCAN+rVV10's quantum vibrations of the atoms that the zero-point terms cover, with those under 50 cm⁻¹ raised to that. The spread is that of the methods with dispersion. It isn't the whole error, since tunnelling, other paths, anharmonic motion and the other atoms' entropy are left out. None is given where a barrier is too low for the theory, or from a molecule that the method binds by under 3kT. They haven't been checked against measurements, and aren't rates of growth or etching.", "tables": [{"of": "From the gas over the saddle. It's for a free site and an ideal gas at 1 Torr, and holds while adsorbed molecules mostly desorb again. None is given where they would mostly fill the site.", "rates": [{"celsius": 400, "log10_per_second": {"r²SCAN+rVV10": -10.0, "CCSD(T) on a cluster": -12.0, "HSE06-D3(BJ)": -10.6, "rev-vdW-DF2": -9.4, "RPBE": -11.3, "ωB97M-V": -11.6}, "spread_in_decades": 2.6}, {"celsius": 600, "log10_per_second": {"r²SCAN+rVV10": -6.7, "CCSD(T) on a cluster": -8.3, "HSE06-D3(BJ)": -7.2, "rev-vdW-DF2": -6.3, "RPBE": -7.8, "ωB97M-V": -8.0}, "spread_in_decades": 2.0}, {"celsius": 800, "log10_per_second": {"r²SCAN+rVV10": -4.7, "CCSD(T) on a cluster": -6.0, "HSE06-D3(BJ)": -5.1, "rev-vdW-DF2": -4.4, "RPBE": -5.6, "ωB97M-V": -5.8}, "spread_in_decades": 1.6}, {"celsius": 1000, "log10_per_second": {"r²SCAN+rVV10": -3.3, "CCSD(T) on a cluster": -4.4, "HSE06-D3(BJ)": -3.6, "rev-vdW-DF2": -3.0, "RPBE": -4.0, "ωB97M-V": -4.2}, "spread_in_decades": 1.4}]}, {"of": "Backwards from the path's end over the saddle. The molecule can desorb instead, so this doesn't rank gases by how readily they react.", "rates": [{"celsius": 400, "log10_per_second": {"r²SCAN+rVV10": -1.4, "CCSD(T) on a cluster": -3.9, "HSE06-D3(BJ)": -2.3, "rev-vdW-DF2": -1.1, "RPBE": null, "ωB97M-V": -3.3}, "spread_in_decades": 2.8}]}]}, "states": {"about": "All of these are r²SCAN+rVV10's, unless a key names another method. An atom's number is its place in the cell, and a bonded neighbour is any atom within about 1.3 times the sum of the covalent radii, which at a saddle can be a mere contact. Energies count from the surface before the step, with any arriving gas far away. An imaginary wavenumber is from DFT's curvature along a direction that the optimiser's model gave, so its size is a lower limit. Stiff vibrations are the harmonic ones above 1300 cm⁻¹, of the atoms around the reacting bonds alone. Bader's charges are left out where their basins were doubtful, and on a slab with covalent bonds between like atoms, where their signs can mislead. Löwdin's are on another scale, and are too positive by the electrons that their orbitals miss, as their mean shows. A slab's gap and edges are those of the whole thin slab at its k-points, surface states and underside included, so they aren't the material's own. Those points omit Γ, so they can overstate even the slab's gap, and serve only to compare states. Where a molecule has no bound empty level, its LUMO is a state of its box. The dipole is the whole cell's, and is positive where its positive end is on top.", "in_order": [{"state": "the surface before the step", "is": "a minimum", "lengths_Å": {"Si5–Cl83": 2.05}, "bonded_neighbours_Å": {"Si5": "Cl83 2.05, Si3 2.32, Si2 2.32, Si17 2.34", "Cl83": "Si5 2.05"}, "loewdin_charges_e": {"Si5": 0.34, "Cl83": -0.18, "mean of all atoms": 0.05}, "gap_eV": {"r²SCAN+rVV10": 2.05, "HSE06-D3(BJ)": 2.49}, "band_edges_from_the_vacuum_eV": {"r²SCAN+rVV10": {"highest_filled": -6.44, "lowest_empty": -4.39}, "HSE06-D3(BJ)": {"highest_filled": -6.77, "lowest_empty": -4.28}}, "dipole_e_Å": -0.85}, {"state": "the arriving gas", "is": "a molecule of H₂", "lengths_Å": {"H85–H86": 0.74}, "stiff_vibrations_per_cm": [4431], "bonded_neighbours_Å": {"H85": "H86 0.74", "H86": "H85 0.74"}, "loewdin_charges_e": {"H85": 0.04, "H86": 0.04, "mean of all atoms": 0.04}, "homo_lumo_gap_eV": {"r²SCAN+rVV10": 10.91, "HSE06-D3(BJ)": 11.48}}, {"state": "the adsorbed complex", "is": "a minimum off the path, the lowest that was found with the gas whole, which may lie at another site", "energy_eV": -0.03, "lengths_Å": {"H85–H86": 0.74, "H85–Cl81": 3.32, "H86–Cl84": 3.43}, "stiff_vibrations_per_cm": [4411], "bonded_neighbours_Å": {"Cl81": "Si11 2.05", "Cl84": "Si2 2.05", "H85": "H86 0.74", "H86": "H85 0.74"}, "loewdin_charges_e": {"Cl81": -0.18, "Cl84": -0.18, "H85": 0.04, "H86": 0.04, "mean of all atoms": 0.05}, "gap_eV": {"r²SCAN+rVV10": 2.05, "HSE06-D3(BJ)": 2.49}, "dipole_e_Å": -0.85}, {"state": "the path's start", "is": "a minimum", "energy_eV": 0.82, "lengths_Å": {"H85–Si5": 2.78, "H86–Cl83": 2.29, "H85–H86": 0.75, "Si5–Cl83": 2.07}}, {"state": "the saddle", "is": "a saddle", "energy_eV": 1.83, "lengths_Å": {"H85–Si5": 1.66, "H86–Cl83": 1.72, "H85–H86": 0.89, "Si5–Cl83": 2.43}, "angles_deg": {"H86–H85–Si5": 84, "Cl83–Si5–H85": 74, "H85–H86–Cl83": 153, "Si5–Cl83–H86": 48}, "imaginary_wavenumber_per_cm": 621, "stiff_vibrations_per_cm": [1444, 2375], "bonded_neighbours_Å": {"Si5": "H85 1.66, H86 1.81, Si2 2.33, Si3 2.33, Si17 2.40, Cl83 2.43", "Cl83": "Si5 2.43", "H85": "H86 0.89, Si5 1.66", "H86": "H85 0.89, Si5 1.81"}, "loewdin_charges_e": {"Si5": 0.39, "Cl83": -0.32, "H85": -0.01, "H86": 0.21, "mean of all atoms": 0.05}, "gap_eV": {"r²SCAN+rVV10": 2.04, "HSE06-D3(BJ)": 2.47}, "dipole_e_Å": -0.91}, {"state": "the path's end", "is": "a minimum", "energy_eV": 0.12, "lengths_Å": {"H85–Si5": 1.48, "H86–Cl83": 1.29, "H85–H86": 2.64, "Si5–Cl83": 4.22}, "stiff_vibrations_per_cm": [2246, 2860], "bonded_neighbours_Å": {"Si5": "H85 1.48, Si17 2.31, Si3 2.32, Si2 2.32", "Cl83": "H86 1.29", "H85": "Si5 1.48", "H86": "Cl83 1.29"}, "loewdin_charges_e": {"Si5": 0.13, "Cl83": -0.2, "H85": -0.02, "H86": 0.25, "mean of all atoms": 0.05}, "gap_eV": {"r²SCAN+rVV10": 2.05, "HSE06-D3(BJ)": 2.48}, "dipole_e_Å": -0.95}, {"state": "the surface after the step", "is": "a minimum", "lengths_Å": {"H85–Si5": 1.48}, "stiff_vibrations_per_cm": [2239], "bonded_neighbours_Å": {"Si5": "H85 1.48, Si17 2.31, Si2 2.32, Si3 2.32", "H85": "Si5 1.48"}, "loewdin_charges_e": {"Si5": 0.13, "H85": -0.01, "mean of all atoms": 0.05}, "gap_eV": {"r²SCAN+rVV10": 2.05, "HSE06-D3(BJ)": 2.48}, "band_edges_from_the_vacuum_eV": {"r²SCAN+rVV10": {"highest_filled": -6.39, "lowest_empty": -4.35}, "HSE06-D3(BJ)": {"highest_filled": -6.72, "lowest_empty": -4.24}}, "dipole_e_Å": -0.82}, {"state": "the leaving gas", "is": "a molecule of HCl", "lengths_Å": {"H86–Cl83": 1.28}, "stiff_vibrations_per_cm": [2970], "bonded_neighbours_Å": {"Cl83": "H86 1.28", "H86": "Cl83 1.28"}, "loewdin_charges_e": {"Cl83": -0.19, "H86": 0.28, "mean of all atoms": 0.05}, "homo_lumo_gap_eV": {"r²SCAN+rVV10": 7.77, "HSE06-D3(BJ)": 8.29}}]}, "structures": {"about": "Positions in Å of the reacting groups and the atoms that hold them, with the vacuum along +z. The slab is periodic in its plane, so two bonded atoms may be printed a cell apart. The minima and saddles are r²SCAN+rVV10's.", "the path's start": "Si2 3.83 1.35 14.77; Si3 7.70 1.35 14.77; Si5 5.76 2.62 14.83; Si17 5.77 4.07 12.97; Cl83 5.76 3.26 16.80; H85 5.77 5.40 14.91; H86 5.77 5.23 15.63", "the saddle": "Si2 3.84 1.42 14.81; Si3 7.69 1.42 14.82; Si5 5.76 2.73 14.96; Si17 5.77 3.97 12.91; Cl83 5.79 2.73 17.39; H85 5.65 4.33 15.42; H86 5.68 4.00 16.25", "the path's end": "Si2 3.89 1.46 14.84; Si3 7.65 1.45 14.85; Si5 5.77 2.81 14.79; Si17 5.76 4.09 12.86; Cl83 5.44 3.34 18.96; H85 5.76 3.63 16.02; H86 4.95 2.41 18.22"}, "notes_on_the_results": {"doubts": ["The path's start lies 0.85 eV above the adsorbed complex. No path up to it was converged, so a higher saddle may lie there. Or a much easier way may start from that complex."]}, "run_times": ["relaxations with the learned potential PET-MAD and D3(BJ) (84 atoms): 43 s on 8 vCPUs (AMD EPYC).", "search for the step's paths with the learned potential PET-MAD and D3(BJ) (86 atoms): 401 s on 16 vCPUs (Intel Xeon).", "r²SCAN+rVV10 relaxation in our DFT code, with the learned potential PET-MAD choosing the steps, 3 runs (84 to 86 atoms): 32 to 53 s each on 16 vCPUs (AMD EPYC).", "r²SCAN+rVV10 single point in our DFT code, with a search for lower electronic states, 6 runs (84 to 86 atoms): 48 to 91 s each on 16 vCPUs (AMD EPYC).", "r²SCAN+rVV10 relaxation of a molecule in our DFT code, with the learned potential PET-MAD choosing the steps, 2 runs (2 atoms): 15 to 20 s each on 8 vCPUs (AMD EPYC).", "r²SCAN+rVV10 single point of a molecule in our DFT code, with a search for lower electronic states, 2 runs (2 atoms): 18 to 23 s each on 8 vCPUs (AMD EPYC).", "r²SCAN+rVV10 search for saddles and their ends in our DFT code, with the learned potential PET-MAD choosing the steps (86 atoms): 573 s on 16 vCPUs (AMD EPYC).", "rev-vdW-DF2 single point of a molecule in our DFT code, with a search for lower electronic states, 2 runs (2 atoms): 9 to 17 s each on 8 vCPUs (AMD EPYC).", "RPBE single point of a molecule in our DFT code, with a search for lower electronic states, 2 runs (2 atoms): 6 to 8 s each on 8 vCPUs (AMD EPYC).", "HSE06-D3(BJ) single point of a molecule in our DFT code, with a search for lower electronic states, 2 runs (2 atoms): 9 to 16 s each on 8 vCPUs (AMD EPYC).", "ωB97M-V single point of a molecule in our DFT code, with a search for lower electronic states, 2 runs (2 atoms): 22 to 37 s each on 8 vCPUs (AMD EPYC).", "rev-vdW-DF2 single point in our DFT code, with a search for lower electronic states (84 atoms): 33 s on 16 vCPUs (AMD EPYC).", "RPBE single point in our DFT code, with a search for lower electronic states (84 atoms): 35 s on 16 vCPUs (AMD EPYC).", "HSE06-D3(BJ) single point in our DFT code, with a search for lower electronic states (84 atoms): 22 s on one H200.", "ωB97M-V single point in our DFT code, with a search for lower electronic states (84 atoms): 38 s on one H200.", "rev-vdW-DF2 single points on 4 structures in our DFT code, with a search for lower electronic states (86 atoms): 203 s on 16 vCPUs (AMD EPYC).", "RPBE single points on 4 structures in our DFT code, with a search for lower electronic states (86 atoms): 197 s on 16 vCPUs (AMD EPYC).", "HSE06-D3(BJ) single points on 4 structures in our DFT code, with a search for lower electronic states (86 atoms): 69 s on one H200.", "ωB97M-V single points on 4 structures in our DFT code, with a search for lower electronic states (86 atoms): 136 s on one H200.", "r²SCAN+rVV10 force constants by finite differences in our DFT code, 5 runs (84 to 86 atoms): 172 to 406 s each on 16 vCPUs (AMD EPYC).", "r²SCAN+rVV10 force constants by finite differences in our DFT code, 2 runs (2 atoms): 22 to 29 s each on 8 vCPUs (AMD EPYC).", "single points of a molecule or a capped cluster in HSE06-D3(BJ), ωB97M-V, r²SCAN+rVV10, in a triple-zeta basis, in our DFT code, 7 runs (2 to 16 atoms): 5 to 13 s each on 8 vCPUs (AMD EPYC).", "CCSD(T) of a molecule or a capped cluster in a triple-zeta basis, with MP2 in a quadruple-zeta one, in our DFT code, 7 runs (2 to 16 atoms): 5 to 106 s each on 8 vCPUs (AMD EPYC)."]}